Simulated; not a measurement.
{"formula": "Pr3Au3Sb4", "space_group": "I-43d", "property": "refractive index and optical absorption", "method": {"name": "r²SCAN+rVV10 by independent particles, moved to HSE06's gap, without excitons, local fields, phonons or spin–orbit coupling", "program": "our DFT code"}, "notes": ["If p, d or f levels of Au and Sb form a band edge, spin–orbit coupling mixes them, which can brighten a weak or forbidden transition, though not one that parity forbids. The 4f electrons of Pr are held in the core, so every transition from or to them is missing, and the real crystal can absorb light below these onsets.", "The onsets share the error of HSE06's gap. In our tests on six semiconductors with 4f electrons in the core, HSE06's gap was narrower than the measured one, mostly an edge of absorption, by 0.35 eV on average and by up to 0.6.", "The remaining notes are on the crystal's structure and ground state.", "Pr is calculated as trivalent, with its 4f electrons held in the core, so their moment and levels are left out. Its PAW file is pslibrary's, regenerated with an added f projector that was set by agreement with VASP.", "Without spin–orbit coupling, a narrow gap in r²SCAN+rVV10 of a compound of Sb, Te, Hg or Tl can be too wide as well as too narrow.", "With spin–orbit coupling a gap in r²SCAN+rVV10 is usually too narrow, so it needn't be nearer the real one than the gap without.", "The ground state's values with spin–orbit coupling are our DFT code's without it, plus the changes that VASP finds in r²SCAN, since our DFT code can't add it with our PAW files that hold 4f electrons in the core."], "caution": "Some of these results are doubtful; see the notes after them.", "values": {"refractive_index_at_long_wavelengths": 4.64, "electronic_permittivity": 21.5, "refractive_index_at_589_nm": 4.6, "abbe_number": null, "onset_of_direct_absorption_at_1_per_μm_eV": 1.16, "onset_above_band_gap_eV": 0.3, "onset_of_direct_absorption_at_10_per_μm_eV": 1.55, "direct_absorption_at_589_nm_per_μm": 73, "efficiency_of_an_ideal_solar_cell_0.5_μm_thick_by_direct_absorption_percent": 22.0}, "structure": {"cell": {"a": 10.079}, "sites": [["Pr", "12a", 0.375, 0, 0.25], ["Au", "12b", 0.875, 0, 0.25], ["Sb", "16c", 0.0852, 0.0852, 0.0852]], "relaxed_in": "r²SCAN+rVV10", "starting_structure": "a calculated one from the Materials Project"}, "ground_state": {"method": "r²SCAN+rVV10", "program": "our DFT code", "energy_above_hull_meV_per_atom": 0, "magnetic_order_without_4f_moments": "none"}, "notes_on_the_results": {"notes": ["Every transition is moved up by 0.19 eV, which makes the least direct gap 1.03 eV, as in HSE06. The band gap in HSE06 is 0.86 eV, and without phonons nothing is absorbed between the two.", "The transition across r²SCAN+rVV10's least direct gap, at Γ, is weak: its Kane energy 2|p|²/m is 0.09 eV, as a mean over polarisations. Several states lie at each end, and the Kane energy is summed over those at one end. The first transition at that point whose mean Kane energy is 1 eV or more lies 0.42 eV higher.", "Up to 8 eV, the mean ε₂, smoothed by 0.1 eV, has peaks of 36 at 2.0 eV and 5.7 at 6.6 eV.", "Light of 589 nm lies above the direct gap, so the index there is the real part of a complex one, which we haven't tested and which can change fast with the wavelength. The index doesn't rise from 656 nm to 486, where it is 6.10 and 4.21, so it has no Abbe number.", "Sunlight (AM1.5G) offers 52.2 mA/cm² above the band gap of 0.86 eV, of which a film 500 nm thick on a mirror, with no reflection at its front, absorbs 42.2 by direct transitions. With only the radiative loss of a perfect absorber with that gap, a film's efficiency would be 22.0%.", "Spin–orbit coupling, which is left out, narrows the least direct gap by an estimated 0.12 eV, and may move the onsets by as much.", "The remaining notes are on the crystal's structure and ground state.", "The ground state's band edges weren't searched for again with spin–orbit coupling, so its gap with that may be too wide."], "on_the_method": {"known_error": "We have no test with 4f electrons held in the core, and in our tests on 54 other crystals with direct gaps over 1.2 eV, it missed the refractive index measured below the gap by 3% on average."}}, "run_times": {"this_property": ["Our DFT code, HSE06 single point with band energies (20 atoms, 3×3×3 k-mesh, bands at 3 k-points): 4.0 min on 16 vCPUs (AMD EPYC).", "Our DFT code, r²SCAN+rVV10 single point with independent-particle optics, 2 runs (20 atoms, 4×4×4 k-mesh): 45 s (1 k-point for the optics, 61 empty bands) and 14 min (123 empty bands, k·p interpolation between the k-points) on 4 vCPUs (AMD EPYC).", "Together these used 2.0 vCPU-hours."]}}